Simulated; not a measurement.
{"formula": "LuVO4", "space_group": "I4_1/a", "property": "refractive index and optical absorption", "method": {"name": "r²SCAN by independent particles, moved to HSE06's gap, without excitons, local fields, phonons or spin–orbit coupling", "program": "dft", "known_error": "In our tests on 54 crystals with direct gaps over 1.2 eV, it missed the refractive index measured below the gap by 3% on average, while Abbe numbers were about a quarter too high, and absorption near the edge was often only half the measured."}, "notes": ["r²SCAN puts lutetium's filled 4f level too high, so it may form the valence top here or mix into it, where a real crystal's doesn't.", "The onsets share the error of HSE06's gap. In our tests on 35 oxides of early transition metals to which it gave over 4 eV, HSE06's gap was always wider than the measured one, mostly an edge of absorption, by 1.0 eV on average.", "The remaining notes are on the crystal's structure and ground state.", "A real form can lie above another if it is made at high pressure or temperature. DFT can also misrank two forms, as r²SCAN puts rutile above anatase, and hcp Co above bcc.", "In our tests on thirteen oxides of pentavalent V, the gap in r²SCAN was from 13% narrower than the measured one to 30% wider, and more often wider."], "structure": {"origin_choice": 2, "cell": {"a": 4.97, "c": 10.992}, "sites": [["Lu", "4a", 0, 0.25, 0.125], ["V", "4b", 0, 0.25, 0.625], ["O", "16f", 0.1502, 0.006, 0.2938]], "relaxed_in": "r²SCAN", "starting_structure": "a calculated one from the Materials Project"}, "values": {"refractive_index_at_long_wavelengths": 2.22, "electronic_permittivity": 4.92, "refractive_index_at_589_nm": 2.29, "refractive_index_at_589_nm_by_polarisation": {"across c": 2.34, "along c": 2.19}, "birefringence_at_long_wavelengths": 0.135, "birefringence_at_589_nm": 0.151, "abbe_number": 24, "onset_of_direct_absorption_at_1_per_μm_eV": 4.4, "onset_above_band_gap_eV": 0.22, "onset_of_direct_absorption_at_10_per_μm_eV": 4.73, "direct_absorption_at_589_nm_per_μm": 0, "efficiency_of_an_ideal_solar_cell_0.5_μm_thick_by_direct_absorption_percent": 0.0}, "ground_state": {"method": "r²SCAN", "program": "dft", "energy_above_hull_meV_per_atom": 21, "magnetic_order": "none"}, "notes_on_the_results": {"notes": ["Every transition is moved up by 1.23 eV, which makes the least direct gap 4.18 eV, as in HSE06. That is also its band gap.", "The transition across r²SCAN's least direct gap, at Γ, is forbidden or nearly so: its Kane energy 2|p|²/m is under 0.01 eV. The first transition at that point whose mean Kane energy is 1 eV or more lies 0.68 eV higher.", "Some polarisation reaches 1 per μm at 4.35 eV, and at 4.56 eV all of them do, a spread of 0.21 eV. By axis, it is first reached at 4.35 eV across c and 4.56 eV along c.", "Up to 11 eV, the mean ε₂, smoothed, has peaks of 6.4 at 5.2 eV, 5.0 at 6.3 eV, 6.6 at 7.3 eV and 7.1 at 8.5 eV.", "The remaining notes are on the crystal's structure and ground state.", "The crystal lies 21 meV per atom above another structure of this formula, a measured one (COD 9013518) in space group I4_1/amd."]}, "run_times": {"this_property": ["HSE06 single point with band energies (12 atoms, 75 k-points, bands at 2 k-points): 52 s on 16 vCPUs (Intel Xeon).", "r²SCAN single point with independent-particle optics, 2 runs (12 atoms, 128 k-points): 11 s (1 k-point for the optics, 39 empty bands) and 3.0 min (52 empty bands) on 4 vCPUs (Intel Xeon).", "Together these used 27 vCPU-minutes."]}}